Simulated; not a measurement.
{"formula": "Sr2RuNbO6", "space_group": "I4/m", "property": "Mössbauer parameters", "of": {"nucleus": "99Ru"}, "method": {"name": "r²SCAN", "program": "dft", "known_error": "In our tests its isomer shifts missed 11 measured ones by 0.06 mm/s on average, of a range of 1.9."}, "notes": ["The parameters are for atoms at rest. Velocities are for the γ ray of 89.4 keV. The coupling is eQVzz, for the excited level's tabulated quadrupole moment Q of +231 mb (Stone, IAEA, INDC(NDS)-0833, 2021).", "The hyperfine field rests on the calculated magnetic order, leaves out its orbital and dipolar parts, which can be as large, and isn't given as a value. In our tests on two oxides, with parallel spins, it was 0.9 and 2.9 times the measured one.", "The isomer shift is against Ru metal, from the density at the nucleus by a straight line that is fitted to the measured shifts of 11 sites. Four of those are complex ions, which we calculated in salts of our own choice. We haven't compared this nucleus's calculated couplings with measured ones.", "The gradients are those of the magnetic state, whose order, uneven filling of the orbitals or slight distortion can give a site a gradient or an asymmetry that the structure's symmetry forbids.", "The gradient at Ru depends on how its open d shell is filled, which spin–orbit coupling, left out here, can change. In our tests on four salts of Fe with nearly degenerate d orbitals, the splittings were mostly 1.6 to 3 times too large.", "The remaining notes are on the crystal's structure and ground state.", "Without a U, r²SCAN can turn an insulating oxide or halide with moments into a metal.", "r²SCAN can give a metal moments that are too large, or that the real one lacks, and can choose the wrong order."], "caution": "The crystal's structure or ground state is in some doubt; see the notes after the results.", "values": {"sites": {"Ru": {"isomer_shift_mm_per_s": -0.51, "quadrupole_coupling_mm_per_s": -0.39, "Vzz_1e21_V_per_m2": -5.04, "asymmetry": 0, "Vzz_axis": "along c (towards a neighbouring O)", "contact_hyperfine_field_T": null}}}, "structure": {"cell": {"a": 5.59, "c": 8.038}, "sites": [["Sr", "4d", 0, 0.5, 0.25], ["Ru", "2a", 0, 0, 0], ["Nb", "2b", 0, 0, 0.5], ["O", "4e", 0, 0, 0.2535], ["O", "8h", 0.2185, 0.2851, 0]], "relaxed_in": "r²SCAN", "starting_structure": "a calculated one, made by putting other elements into a structure from the Materials Project or the Crystallography Open Database and relaxing it with the learned potential PET-OMat"}, "ground_state": {"method": "r²SCAN", "program": "dft", "energy_above_hull_meV_per_atom": 7, "magnetic_order": "ferromagnetic"}, "notes_on_the_results": {"notes": ["At Ru the calculation gives a contact hyperfine field of −16.8 T, counted as positive along the crystal's net spin moment.", "By Löwdin's projections, Ru's d orbitals hold 6.46 electrons, and dxy + dx²−y² − (dxz + dyz)/2 − dz² is −0.25, with z along the axis of Vzz. These counts move charge from anions to cations, so they compare only between sites with like neighbours, and to about 0.03 electron. A positive imbalance makes Vzz more positive, but uneven p orbitals, which aren't counted, often outweigh it.", "The remaining notes are on the crystal's structure and ground state.", "The Ru ions lie on a symmetry axis and, by a rough count from the net moment, may have their d level partly filled. Uniform strains that split it led to no clearly lower state, but no run started from a Jahn–Teller distortion that alternates from ion to ion. So r²SCAN could have missed a gap that needs such a distortion, or an order of the orbitals or charges.", "The ground state leaves out spin–orbit coupling, which is strong on Ru, and can change or remove the moments, and with them the order and any gap."]}, "run_times": {"this_property": ["r²SCAN single point with electric field gradients, 2 runs (10 atoms, spin-polarised): 35 s (12×12×12 k-mesh) and 57 s (15×15×15 k-mesh) on 16 vCPUs (AMD EPYC).", "r²SCAN single point (10 atoms, 1,024 k-points, spin-polarised): 33 s on 16 vCPUs (AMD EPYC).", "Together these used 33 vCPU-minutes."]}}